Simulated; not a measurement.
{"fragment": "BC", "formula": "BC", "face": "Rh(211)", "about": "Part of a survey of atoms and small clusters of C, B, Si and P, some with N or O, which a precursor or co-reactant might leave in the thermal atomic layer deposition of Rh on itself. The slab was cut from the crystal at rev-vdW-DF2's lattice (a = 3.811 Å), and is 8.4 Å thick, with its lowest 50% of atoms held. It has (111) terraces three atoms wide, between (100) steps. In rev-vdW-DF2's tests of this slab with Cl, CO and an adatom, a finer k-mesh than the energies' moved an energy of adsorption by up to 0.02 eV (1.3%), a wider cell (where the site was the same) by 0.006 eV (0.4%), and more held layers by 0.03 eV (1.7%), where the percentages are of those energies' mean size. The clean slab has no moment in rev-vdW-DF2, but r²SCAN+rVV10 has a magnetic state that is 2 meV an atom lower, which isn't used.", "method": "Plane-wave PAW DFT. rev-vdW-DF2 made the structures and vibrations, from starts that learned potentials proposed, and r²SCAN+rVV10, optB88-vdW and RPBE are single points on those structures. optB88-vdW is close kin to rev-vdW-DF2, so their agreement shows little, and RPBE has no dispersion, so it binds large fragments too weakly. A star marks what is adsorbed. Each fragment is alone in its cell on a clean face, where a film that grows is crowded and rough. Energies are electronic, with no zero-point energy unless they say so. The slab is Rh72, with its lowest 36 atoms held, in a cell of 1.07 nm² by 22.5 Å, with a dipole correction. Its k-mesh is 2×2 shifted for structures and 3×3 for energies, which are extrapolated from a Gaussian smearing of 0.2 eV. Each energy had a search for lower electronic states. rev-vdW-DF2's also tested for a magnet, and the other methods have spin only where it found one. Free molecules and solids were relaxed in rev-vdW-DF2 too, in cells and meshes of their own, and each method has one cutoff for them and the slab. Atoms count as bonded within 1.22 times the sum of their covalent radii plus 0.1 Å, and hollows of different stacking aren't told apart. Wavenumbers are with the slab held still, so by the reduced mass the stretch of a bond to one of its atoms is too low, by up to about half where that atom is much the lighter.", "search": "The learned potential PET-MAD relaxed 40 starts, which were made by docking it at random sites. It then tried 16 changes to the lowest. Another learned potential relaxed 48 more starts. DFT relaxed 2 of the proposed structures.", "known_errors": ["Against 9 binding energies of H, O and small molecules on Ru, Rh and Ir, derived from measurements, the mean absolute error was 0.33 eV (29% of the mean size) in rev-vdW-DF2, 0.49 (43%) in r²SCAN+rVV10, 0.33 (29%) in optB88-vdW and 0.29 (25%) in RPBE. In rev-vdW-DF2, all of them were too strong. RPBE's error is mostly that of NH₃ and two alkanes, which it binds too weakly or not at all. In rev-vdW-DF2, 7 differences between them of over 0.2 eV (0.61 on average) were 25% off, and 100% had the right sign. So rev-vdW-DF2 missed our pass mark (0.2 eV and 25%, with differences under 50% off and 85% right in sign). Trends between faces are barely tested. No measured case had a halogen, a precursor or a large ligand, or was on Mo or a compound.", "No measured case had B, Si, P, a bare cluster or a C–C scission, and the error in an energy of formation grows with each atom.", "A random 75 early fragments were searched again, about three times as hard and from another seed. In rev-vdW-DF2 that found a state over 0.1 eV lower (3% of a mean formation energy) in 6 of them, by at most 0.8 eV. The larger ones among them had had about 50 to 65 starts on PET-MAD, where later ones have 112."], "first_starts_that_became_something_else_on_PET-MAD": {"B* + C*": 8}, "formation_energy_eV": {"reaction": "BH3(g) + CH4(g) → BC* + 3.5 H2(g)", "rev-vdW-DF2": -0.43, "r²SCAN+rVV10": -0.51, "optB88-vdW": -0.18, "RPBE": 0.27, "range": "0.78 eV, 224% of their mean size (0.33 eV without RPBE)", "signs": "differ, but only by RPBE's"}, "in_rev-vdW-DF2": {"bonded": "B to 4 Rh; C to 3 Rh", "bonds_to_the_slab_Å": {"B1–Rh(s)": [2.05, 2.05, 2.38, 2.38], "C2–Rh(s)": [1.87, 2.1, 2.1]}, "own_bonds_Å": {"B1–C2": 1.48}, "bader_charge_e": -0.22, "bader_charges_e": {"B1": 0.87, "C2": -1.09}, "work_function_eV": {"clean": 5.15, "with_it": 5.26}, "d_band_centre_of_the_bonded_atoms_when_clean_eV": -1.76, "largest_move_of_a_slab_atom_Å": 0.15, "wavenumbers_cm-1": "276 284 376 405 594 1186", "poses_and_their_eV_above_it_on_the_structures_mesh": [["B to 4 Rh; C to 3 Rh", 0.0], ["B to 3 Rh; C to 2 Rh", 0.08]], "structure_Å": "B1 0.00 0.00 0.45; C2 0.92 1.13 0.17; Rh(s) -0.51 1.53 -1.30; Rh(s) 1.60 -0.19 -1.30; Rh(s) -1.99 -0.28 0.05; Rh(s) 0.12 -2.00 0.05; Rh(s) 1.99 2.44 -0.62"}, "run_times": ["a search for a fragment's poses with the learned potential PET-MAD (74 atoms): 309 s on 16 vCPUs (Intel Xeon).", "relaxations with a learned potential, and not DFT (74 atoms): 6 s on one shared H100.", "rev-vdW-DF2 relaxation of a slab, 3 runs (72 to 74 atoms): 34 to 74 s each on 16 vCPUs (AMD EPYC).", "rev-vdW-DF2 single point on a slab, with a search for lower electronic states, 4 runs (72 to 74 atoms): 15 to 886 s each on 16 vCPUs (AMD EPYC, Intel Xeon).", "r²SCAN+rVV10 single point on a slab, with a search for lower electronic states, 2 runs (72 to 74 atoms): 139 to 184 s each on 16 vCPUs (AMD EPYC).", "optB88-vdW single point on a slab, with a search for lower electronic states, 2 runs (72 to 74 atoms): 33 to 64 s each on 16 vCPUs (AMD EPYC, Intel Xeon).", "RPBE single point on a slab, with a search for lower electronic states, 2 runs (72 to 74 atoms): 38 to 54 s each on 16 vCPUs (AMD EPYC).", "rev-vdW-DF2 force constants of an adsorbate by finite differences in the DFT code (74 atoms): 578 s on 16 vCPUs (Intel Xeon)."]}